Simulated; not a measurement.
{"formula": "C6H8N2O4S", "space_group": "P2_1/m", "property": "effective masses", "method": {"name": "r²SCAN+rVV10 without spin–orbit coupling or phonons, as the bare bands' conductivity masses, averaged over each edge's carriers at 300 K", "program": "The DFT code and BoltzTraP2 26.3.1"}, "notes": ["A carrier's mass is the harmonic mean over directions.", "The distance to the next band is the least at one k-point, among the states within 0.1 eV of the edge.", "A density-of-states mass gives the effective density of states at 300 K, and can lie under the conductivity mass where a band isn't parabolic.", "Values are capped at 50 mₑ. A heavier mass is only rough, and the interpolation's noise can make it far too light.", "Coordinates of k are in the reciprocal axes of the conventional cell.", "The remaining notes are on the crystal's structure and ground state.", "In a crystal of molecules, the gap in r²SCAN+rVV10 was typically 35 to 45% narrower than by G₀W₀ in our tests."], "structure": {"cell": {"a": 6.328, "b": 6.234, "c": 10.496, "beta": 90.33}, "sites": [["C", "2e", 0.0088, 0.25, 0.0146], ["C", "2e", 0.4039, 0.25, 0.636], ["C", "2e", 0.4822, 0.25, 0.4996], ["C", "2e", 0.5682, 0.25, 0.7428], ["C", "2e", 0.7792, 0.25, 0.182], ["C", "2e", 0.9628, 0.25, 0.2473], ["H", "2e", 0.2305, 0.25, 0.8757], ["H", "2e", 0.622, 0.25, 0.2219], ["H", "2e", 0.6846, 0.25, 0.9838], ["H", "2e", 0.7541, 0.25, 0.5733], ["H", "2e", 0.9588, 0.25, 0.8237], ["H", "2e", 0.99, 0.25, 0.3484], ["H", "4f", 0.3013, 0.1099, 0.6473], ["O", "2e", 0.3603, 0.25, 0.4093], ["O", "2e", 0.5028, 0.25, 0.8556], ["O", "2e", 0.6885, 0.25, 0.483], ["O", "2e", 0.7615, 0.25, 0.7127], ["N", "2e", 0.0712, 0.25, 0.8954], ["N", "2e", 0.8057, 0.25, 0.0513], ["S", "2e", 0.1766, 0.25, 0.1449]], "relaxed_in": "r²SCAN+rVV10", "starting_structure": "a measured one from the Crystallography Open Database"}, "values": {"electron_mass_mₑ": 4.0, "electron_masses_by_direction_mₑ": {"along a": 1.9, "along b": 4.3, "along c": "over 50"}, "electron_density_of_states_mass_mₑ": 6.9, "effective_density_of_conduction_states_at_300_K_per_cm3": 4.5e+20, "conduction_bottom_at": "near k = (0, 0.35, 0.45)", "distance_to_the_next_conduction_band_eV": 0.0, "hole_mass_mₑ": 11, "hole_masses_by_direction_mₑ": {"along b": 4.0, "at 6° from a": 37, "at 6° from the normal to the ab plane": "over 50"}, "hole_density_of_states_mass_mₑ": 8.9, "effective_density_of_valence_states_at_300_K_per_cm3": 6.7e+20, "valence_top_at": "Γ", "distance_to_the_next_valence_band_eV": 0.16}, "ground_state": {"method": "r²SCAN+rVV10", "program": "dft", "energy_above_hull_meV_per_atom": 169, "magnetic_order": "none"}, "notes_on_the_results": {"notes": ["Electrons, whose edge lies at a point near k = (0, 0.35, 0.45): 1.93 mₑ along a, 4.31 along b and 280 along c, with a harmonic mean of 3.99. Their density-of-states mass, with all bands and valleys, is 6.89 mₑ. At the edge's own wavevector, the next band lies 0.20 eV higher. Among the states within 0.1 eV of the edge, that vertical distance falls to zero.", "Holes, whose edge lies at Γ: 3.98 mₑ along b, 36.9 at 6° from a and 220 at 6° from the normal to the ab plane, with a harmonic mean of 10.6. Their density-of-states mass, with all bands and valleys, is 8.92 mₑ. At the edge's own wavevector, the next band lies 0.28 eV lower. Among the states within 0.1 eV of the edge, that vertical distance falls to about 0.16 eV.", "The remaining notes are on the crystal's structure and ground state.", "Its volume ends 8% smaller than in the measured structure from which it began. The calculation leaves out thermal and zero-point expansion.", "The crystal's relaxation began in space group P2_1 with 42 atoms in the primitive cell, and ended within 0.03 Å of the higher symmetry of space group P2_1/m."], "on_the_method": {"known_error": "We have no test on crystals of molecules or on bands as narrow as its electrons' and holes', whose masses depend strongly on the functional, and whose real carriers often hop as small polarons."}}, "run_times": {"this_property": ["r²SCAN+rVV10 single point with band energies, 7 runs (42 atoms, 24 k-points): from 7 s (bands at 1 k-point) to 57 s (bands at 320 k-points) on 16 vCPUs (AMD EPYC), summing to 4.1 min.", "BoltzTraP2, band interpolation and Boltzmann transport (42 atoms, 4 bands, 780 irreducible k-points): 22 s on 4 vCPUs (AMD EPYC).", "Together these used 67 vCPU-minutes."]}}